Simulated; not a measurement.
{"formula": "Cs2RbPbF6", "space_group": "R-3m", "property": "orbital make-up of the electronic states", "method": {"name": "r²SCAN, with Löwdin's projections of the states", "program": "our DFT code", "known_error": "In our tests on 61 crystals, our DFT code and VASP agreed within 0.05 eV on a centre and 1 point on a share nine times in ten, but another choice of orbitals often changes a share by 10 to 60% of itself, and typically moves a centre by 0.1 eV, or by 0.3 for an early metal's d and 0.7 for a metal's p."}, "notes": ["Our DFT code projects the states on free atoms' orbitals, made orthogonal by Löwdin's method, and our own script averages over energy, so counts and shares are approximate.", "A shell's centre is the mean energy of the middle 80% of its filled states, over all its element's atoms, and its marks are the means around their 10% and 90% points. Its count includes its share of the bonds, so a formally empty shell has one too.", "What a shell has below the lowest energy that is counted, as in the 2s bands of N, O and F, is left out, so its count can be short.", "Energies are from the valence-band top, and states are counted down to −12 eV, or −17 for Cs 5p, Rb 4p and Pb 6s. A shell may have gaps between its marks, so its centre is a mean and needn't be a level. Weight in a distant band can pull a mark far out, and the centre too.", "The shares of the highest filled and the lowest empty state are means over any states that are degenerate with them. Those within 0.3 eV can differ, since a flatter band nearby can outweigh that state.", "The rest of the states lies in shells that aren't named, such as most elements' outer s, or in no orbital, as between the atoms. Most metals' empty p shells aren't projected on, so their neighbours' counts and shares take in part of that weight.", "The empty d shell of Cs isn't projected on, so the other atoms' shares take in part of that weight.", "These states are calculated without spin–orbit coupling, which would split Cs 5p, Pb 6p and Rb 4p.", "The remaining notes are on the crystal's structure and ground state.", "The gap of a halide in r²SCAN is typically 25 to 35% too narrow, by our tests."], "structure": {"cell": {"a": 6.893, "c": 35.637}, "sites": [["Cs", "6c", 0, 0, 0.1429], ["Cs", "6c", 0, 0, 0.2647], ["Rb", "6c", 0, 0, 0.4046], ["Pb", "3a", 0, 0, 0], ["Pb", "3b", 0, 0, 0.5], ["F", "18h", 0.1405, 0.8595, 0.0341], ["F", "18h", 0.1651, 0.8349, 0.4595]], "relaxed_in": "r²SCAN", "starting_structure": "a calculated one from the Alexandria database"}, "values": {"filled_shells": {"Cs 5p": {"electrons_per_atom": 5.9, "centre_eV": -6.94, "lower_mark_eV": -7.2, "upper_mark_eV": -6.5}, "Rb 4p": {"electrons_per_atom": 6.0, "centre_eV": -9.22, "lower_mark_eV": -9.4, "upper_mark_eV": -8.4}, "Pb 6s": {"electrons_per_atom": 1.3, "centre_eV": -5.87, "lower_mark_eV": -8.7, "upper_mark_eV": 0.0}, "Pb 6p": {"electrons_per_atom": 0.7, "centre_eV": -4.14, "lower_mark_eV": -6.0, "upper_mark_eV": -2.9}, "F 2p": {"electrons_per_atom": 5.7, "centre_eV": -3.05, "lower_mark_eV": -5.0, "upper_mark_eV": -2.0}}, "shares_within_0.3_eV_of_the_valence_band_top_percent": {"F 2p": 66, "Pb 6s": 29, "the rest": 5}, "shares_within_0.3_eV_of_the_conduction_band_bottom_percent": {"Pb 6s": 48, "F 2p": 41, "the rest": 11}, "shares_of_the_highest_filled_state_percent": {"F 2p": 67, "Pb 6s": 30, "the rest": 3}, "shares_of_the_lowest_empty_state_percent": {"Pb 6s": 42, "F 2p": 39, "the rest": 20}}, "ground_state": {"method": "r²SCAN", "program": "our DFT code", "energy_above_hull_meV_per_atom": 40, "magnetic_order": "none"}, "notes_on_the_results": {"notes": ["The highest energy at which Cs 5p holds most of the states is −6.61 eV, and the next band begins 0.45 eV above that. The highest energy at which Rb 4p holds most of the states is −9.16 eV, and the next band begins 0.80 eV above that."]}, "run_times": {"this_property": ["Our DFT code, r²SCAN single point with density of states (20 atoms, 5×5×5 k-mesh, 10×10×10 k-mesh for the density of states): 76 s on 16 vCPUs (Intel Xeon)."]}}